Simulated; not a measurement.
{"formula": "Y2BiS", "space_group": "R-3m", "property": "plasma frequency and Fermi velocity", "method": {"name": "r²SCAN+rVV10", "program": "The DFT code and BoltzTraP2 26.3.1", "known_error": "In our tests on 28 metals, its plasma frequencies missed the measured ones by 13% in the median and were mostly too high, most of all in the magnets Fe and FeSn, at 1.7 and 2.6 times the measured."}, "notes": ["BoltzTraP2 interpolated the bands from 213 irreducible k-points. The sums over the Fermi surface are at 300 K, without spin–orbit coupling. The plasma frequency is Drude's, unscreened. All electrons are taken to have one mean free path λ, which isn't calculated. Correlations that make electrons heavier are left out."], "structure": {"cell": {"a": 4.153, "c": 20.651}, "sites": [["Y", "6c", 0, 0, 0.2397], ["Bi", "3a", 0, 0, 0], ["S", "3b", 0, 0, 0.5]], "relaxed_in": "r²SCAN+rVV10", "starting_structure": "a calculated one from the Alexandria database"}, "values": {"plasma_frequency_eV": 3.71, "rms_fermi_velocity_1e5_m_per_s": 5.66, "resistivity_times_mean_free_path_1e-16_ohm_m2": 20.8, "lowest_plasma_frequency_eV": 3.1, "highest_plasma_frequency_eV": 3.97, "resistivity_times_mean_free_path_along_best_axis_1e-16_ohm_m2": 18.3, "resistivity_times_mean_free_path_along_worst_axis_1e-16_ohm_m2": 28.8}, "ground_state": {"method": "r²SCAN+rVV10", "program": "dft", "energy_above_hull_meV_per_atom": 80, "magnetic_order": "none"}, "notes_on_the_results": {"notes": ["The plasma frequency is 3.97 eV in the ab plane and 3.10 along c, with a root mean square of 3.71. On their own k-mesh, these sums have 0.42 states per eV and atom at the Fermi level.", "The resistivity times λ is 18.3 × 10⁻¹⁶ Ω m² in the ab plane and 28.8 along c, with a harmonic mean of 20.8."]}, "run_times": {"this_property": ["r²SCAN+rVV10 single point with band energies, 3 runs (4 atoms, 500 k-points): from 8 s (bands at 213 k-points) to 12 s (bands at 320 k-points) on 4 vCPUs (AMD EPYC), summing to 29 s.", "BoltzTraP2, band interpolation and Boltzmann transport, 2 runs (4 atoms, 4 bands): 4 s (213 irreducible k-points) and 5 s (98 irreducible k-points) on 4 vCPUs (Intel Xeon).", "Together these used 2.5 vCPU-minutes."]}}